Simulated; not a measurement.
{"series": "Se in place of the N on the dangling bonds in a stack of Al₂O₃ on Al₀.₂₅Ga₀.₇₅N(0001)", "what_changes": "the site", "about": "These values are gathered from the members' own records, and the series may have further members that aren't given here. A pair of members is compared in the methods that have both. The methods disagree on it if two put it in opposite orders, each by more than any stated margin, and it's otherwise too close to tell if one is within that margin. Signs are counted likewise. A percentage is null where the mean size is within the margin. Agreement between methods doesn't show that they're right.", "quantities": [{"quantity": "the energy that passivation takes up, in eV, with atoms exchanged with their elements and the Fermi level at mid-gap in Al₀.₂₅Ga₀.₇₅N", "methods_and_checks": ["Plane-wave PAW DFT, with waves that fade out about a cutoff of 510 eV and end at 561, the one k-point (¼, ¼, ¼) and 0.01 eV of Gaussian smearing. The meta-GGA r²SCAN and the screened hybrid HSE06 each relaxed all the atoms, at a fixed lattice. The learned potential PET-MAD proposed the forms. Each defect is in its lowest held charge, and a group such as OH is whole unless a note says otherwise. A layer's band edges are calculated apart, in the same functional on a k-mesh, and lined up by the potential at its inner atoms. They are the bulk material's, and lack a thin layer's confinement, though a monolayer's are those of the lone sheet. A crystal's have r²SCAN's shift from spin–orbit coupling, which nothing else has, and a glass's lie in the tails of its bands. Against 10 measured activation energies of H₂'s reaction with dangling bonds and of the H's loss, with zero-point terms, HSE06 was 0.35 eV off on average (16% of their size). That missed our marks, but beat predicting no change between like cases. The others' mean misses were: HISS 0.36 eV (17%), r²SCAN 0.39 eV (18%). At the Si and Ge of a channel, its barriers counted from H₂ in the gas were on average 0.33 eV too low (21%), and its energies to free an H atom 0.48 eV too high (18%). Some of the measured barriers count from H₂ dissolved in the oxide, which could move that first error by 0.1 eV (6%) either way. Those are all in Si, SiGe, SiC or SiO₂, and no other material's, passivant's or step's energy was checked. r²SCAN's anharmonic X–H stretches were on average 2.6% from 12 measured ones, some of them on free surfaces. That failed our check, as it did no better between like cases than predicting no change. Against 10 measured levels of dangling bonds at Si and SiC under SiO₂, HSE06 was 0.58 eV off on average (28% of the gap). That failed our check, as it did no better between like cases than predicting no change. On Si its +1/0 levels were on average 0.31 eV too low (28%), and its 0/−1 levels 0.13 eV too high (12%). On SiC those of a C adatom over a second-layer C, which may not be the measured centre, were 2.01 eV too high (62%). On the hollow site, which was tried afterwards, its +1/0 level was 0.43 eV too low (13%), and its 0/−1 level 0.92 eV too high (28%). Against 46 measured levels of main-group defects in bulk crystals, placed in the middle of such stacks' channels, HSE06 gave a value for 43, and was 0.13 eV off on average (7% of the gap). That missed our marks, but beat predicting no change between like cases. Against 24 measured levels of transition metals placed likewise, HSE06 was 0.18 eV off on average (13% of the gap). That passed our check. Against 9 measured levels in insulators, which are less surely assigned, HSE06 gave a value for 7, and was 0.54 eV off on average (8% of the insulator's calculated gap), mostly too low. That missed our marks, but beat predicting no change between like cases. Against 36 measured valence offsets at insulators, HSE06 was 0.73 eV off on average (36% of their size), mostly too low. That missed our marks, but beat predicting no change between like cases. HSE06's isotropic hyperfine couplings were a median of 22% from 9 measured ones. That missed our marks, but beat predicting no change between like cases. For Al₂O₃ on Al₀.₂₅Ga₀.₇₅N(0001), the HSE06 barrier for holes from Al₀.₂₅Ga₀.₇₅N into amorphous Al₂O₃, at its (0001) face, is 0.77 eV (77%) under the median of 2 laboratories' measurements. For Al₂O₃ on Al₀.₂₅Ga₀.₇₅N(0001), the HSE06 barrier for electrons from Al₀.₂₅Ga₀.₇₅N into amorphous Al₂O₃, at its (0001) face, is 0.64 eV (30%) under one laboratory's measurement. On Al₂O₃ on Al₀.₂₅Ga₀.₇₅N(0001): The disorder of so small a cell leaves a built-in field of about 0.6 V/nm in the film, in HSE06, which shifts its levels with depth. The Al₂O₃ has partly ordered, following the crystal, with its O in five planes, so it is no true glass, though its band edges are taken as the glass's."], "members": [{"member": "a dangling bond on N, backed by three Al, at H168, 1.3 Å into the Al₀.₂₅Ga₀.₇₅N from interface 2, the N face, (000-1), of Al₀.₂₅Ga₀.₇₅N under Al₂O₃", "note": "At mid-gap HSE06 has the charge −1 when bare, and 0 with the passivant. ", "HSE06": -0.33, "HISS": -0.4, "r²SCAN": 0.06}, {"member": "a dangling bond on N, backed by three Ga, at H166, 1.2 Å into the Al₀.₂₅Ga₀.₇₅N from interface 2, the N face, (000-1), of Al₀.₂₅Ga₀.₇₅N under Al₂O₃", "note": "At mid-gap HSE06 has the charge −1 when bare, and 0 with the passivant.", "HSE06": -1.36, "HISS": -1.43, "r²SCAN": -1.04}, {"member": "a dangling bond on N, backed by two Ga and one Al, at H167, 1.3 Å into the Al₀.₂₅Ga₀.₇₅N from interface 2, the N face, (000-1), of Al₀.₂₅Ga₀.₇₅N under Al₂O₃", "note": "At mid-gap HSE06 has the charge −1 when bare, and 0 with the passivant.", "HSE06": -0.83, "HISS": -0.9, "r²SCAN": -0.49}], "agreement": {"margin": 0.05, "all methods": {"on_each_member's_sign": {"agree": 2, "disagree": 1}, "on_each_pair's_order": {"agree": 3, "disagree": 0}}, "HISS against HSE06": {"on_each_member's_sign": {"agree": 3, "disagree": 0}, "on_each_pair's_order": {"agree": 3, "disagree": 0}, "mean_difference": -0.07, "mean_absolute_difference_as_percent_of_the_mean_size": 8.3, "mean_absolute_difference_in_changes_between_members_as_percent_of_their_mean_size": 0.0}, "r²SCAN against HSE06": {"on_each_member's_sign": {"agree": 2, "disagree": 1}, "on_each_pair's_order": {"agree": 3, "disagree": 0}, "mean_difference": 0.35, "mean_absolute_difference_as_percent_of_the_mean_size": 41.7, "mean_absolute_difference_in_changes_between_members_as_percent_of_their_mean_size": 6.8}}}]}